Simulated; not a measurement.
{"formula": "Fe2ZrGe", "space_group": "Fm-3m", "property": "magnetic ordering temperature, exchange couplings and magnons", "method": {"name": "r²SCAN linear response, with a classical Monte Carlo", "program": "The DFT code and UppASD 6.0.2"}, "notes": ["The spins are turned slightly, with all the electrons free to relax, and the energy is mapped on E = −Σ J e·e over pairs of unit vectors, so a positive J favours parallel spins.", "The model leaves out anisotropy, which can hold a collinear order against a small gain.", "The Curie–Weiss temperature is much rougher than an ordering temperature, and can have the wrong sign where couplings compete.", "A coupling's neighbours are the number of such pairs that an atom of its first site has, on average.", "The remaining notes are on the crystal's structure and ground state.", "r²SCAN can give a metal moments that are too large, or that the real one lacks, and can choose the wrong order."], "caution": "Some of these results are doubtful; see the notes after them.", "structure": {"cell": {"a": 6.095}, "sites": [["Fe", "8c", 0.25, 0.25, 0.25], ["Zr", "4a", 0, 0, 0], ["Ge", "4b", 0.5, 0.5, 0.5]], "relaxed_in": "r²SCAN", "starting_structure": "a calculated one from the Alexandria database"}, "values": {"neel_temperature_K": null, "mean_field_temperature_K": null, "curie_weiss_temperature_K": -319, "model_keeps_the_order": false, "magnon_bandwidth_meV": null, "mean_spins_with_what_they_induce_μB": {"Fe": 1.56}, "chief_couplings": [{"pair": "Fe–Fe", "distance_Å": 3.05, "neighbours": 4, "spins": "parallel", "J_meV": 27.4}, {"pair": "Fe–Fe", "distance_Å": 3.05, "neighbours": 2, "spins": "opposed", "J_meV": 8.9}, {"pair": "Fe–Fe", "distance_Å": 4.31, "neighbours": 12, "spins": "67% opposed", "J_meV": -21.5}, {"pair": "Fe–Fe", "distance_Å": 5.28, "neighbours": 4, "spins": "opposed", "J_meV": 6.1}, {"pair": "Fe–Fe", "distance_Å": 5.28, "neighbours": 4, "spins": "opposed", "J_meV": 1.2}, {"pair": "Fe–Fe", "distance_Å": 6.09, "neighbours": 4, "spins": "parallel", "J_meV": 4.6}, {"pair": "Fe–Fe", "distance_Å": 6.09, "neighbours": 2, "spins": "parallel", "J_meV": -1.6}, {"pair": "Fe–Fe", "distance_Å": 6.81, "neighbours": 16, "spins": "half opposed", "J_meV": 1.8}, {"pair": "Fe–Fe", "distance_Å": 6.81, "neighbours": 8, "spins": "parallel", "J_meV": 0.4}, {"pair": "Fe–Fe", "distance_Å": 8.62, "neighbours": 4, "spins": "parallel", "J_meV": -2.1}, {"pair": "Fe–Fe", "distance_Å": 8.62, "neighbours": 8, "spins": "parallel", "J_meV": 0.7}, {"pair": "Fe–Fe", "distance_Å": 9.14, "neighbours": 30, "spins": "33% opposed", "J_meV": {"from": -3.4, "to": 1.6}}]}, "ground_state": {"method": "r²SCAN", "program": "dft", "energy_above_hull_meV_per_atom": 348, "magnetic_order": "antiferromagnetic"}, "notes_on_the_results": {"notes": ["In this calculation it is a metal.", "All of one atom's couplings add up to: Fe +188 meV. In such a sum each counts as positive where it favours this order. The model fades them out between 12 and 24 Å, and each sum is of the faded ones, though the chief couplings are given whole. Pairs that the crystal's symmetry relates have different couplings in this order, which no Heisenberg model on a rigid lattice would give. One cause may be that the order strains the cell, so that the pairs' lengths differ from those listed by up to 0.13 Å. The couplings are therefore averaged for all but the magnons, and then add up to: Fe +103 meV. In the model, parallel spins lie 93 meV per spin above this order, with the structure held.", "Cooled in UppASD, the model ends in a spiral or canted state, 1.4 meV per spin below this order. That gain is 2.7% of the cooled state's energy. In that state the Fe–Fe pairs at 4.31 Å that are opposed in this order have a mean cosine of −0.90, and the Fe–Fe pairs at 9.14 Å that are parallel in this order have a mean cosine of +0.70.", "In a classical Monte Carlo (UppASD) the cooled state orders at 172 K, against 409 K in mean field. Since that state isn't the collinear order that was calculated, neither of its temperatures is given as a value.", "The response is on a k-mesh of 864 points, with a smearing of 0.1 eV.", "A metal's distant couplings converge slowly. In our test on 142 metals of up to 16 atoms, by the force theorem, a k-mesh 1.5 times as fine, with the couplings faded out by 36 Å, changed the mean-field temperature by a median 1%. It changed those stiffnesses and magnon speeds that we would give as values by a median 3%, and one in ten by over 14%, and it reversed the order's stability against small turns in 9 of the metals.", "The remaining notes are on the crystal's structure and ground state.", "In its magnetic order, a distortion strains the crystal by up to 1.4%, which is averaged out in the structure that is given."]}, "run_times": {"this_property": ["r²SCAN single point (8 atoms, 150 k-points, spin-polarised, light settings): 12 s on 4 vCPUs (Intel Xeon).", "r²SCAN single point with exchange couplings (8 atoms, 864 k-points, spin-polarised): 15 min on 4 vCPUs (Intel Xeon).", "UppASD, classical Heisenberg Monte Carlo temperature scan with the model's ground state and spin waves (4 spins and 4,108 couplings per cell, supercells of some thousands of spins): 19 min on 4 vCPUs (AMD EPYC).", "Together these used 2.3 vCPU-hours."]}}